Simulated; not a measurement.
{"formula": "Cs2CdGe3Se8", "space_group": "P2_12_12_1", "property": "relaxed structure and ground state", "method": {"name": "rev-vdW-DF2", "program": "VASP 6.6.1", "in_general": "The crystal is relaxed with density functional theory in VASP, a plane-wave PAW code, using rev-vdW-DF2, a nonlocal van der Waals functional, with spin. DFT starts from a learned potential's guess (PET-MAD or PET-OMat) where that lies near the starting structure, and from the starting structure too where the guess goes far. A few collinear magnetic orders are tried wherever a moment survives, and the relaxation keeps the starting symmetry unless such an order lowers it. All this is at 0 K, for perfectly ordered crystals, without zero-point energy, spin–orbit coupling or a Hubbard U. VASP gives the energies, forces and stresses, and our own optimiser moves the atoms and the cell, with the stress corrected for the finite cutoff."}, "structure": {"cell": {"a": 7.727, "b": 12.524, "c": 17.98}, "sites": [["Cs", "4a", 0.2311, 0.1872, 0.3457], ["Cs", "4a", 0.2443, 0.1165, 0.9502], ["Cd", "4a", 0.0164, 0.0017, 0.6531], ["Ge", "4a", 0.0156, 0.5277, 0.3456], ["Ge", "4a", 0.2376, 0.5535, 0.6753], ["Ge", "4a", 0.2412, 0.566, 0.0171], ["Se", "4a", 0.0099, 0.9107, 0.2638], ["Se", "4a", -0.0029, 0.3975, 0.4476], ["Se", "4a", 0.0098, 0.1295, 0.7717], ["Se", "4a", 0.0176, 0.1302, 0.5344], ["Se", "4a", 0.2191, 0.3652, 0.6419], ["Se", "4a", 0.2278, 0.14, 0.1503], ["Se", "4a", 0.2319, 0.3775, 0.0493], ["Se", "4a", 0.2406, 0.3622, 0.8401]], "relaxed_in": "rev-vdW-DF2", "starting_structure": "a measured one from the Crystallography Open Database", "before_relaxation": {"space_group": "P2_12_12_1", "cell": {"a": 7.705, "b": 12.682, "c": 17.821}, "sites": [["Cs", "4a", 0.2319, 0.1877, 0.3469], ["Cs", "4a", 0.2455, 0.1227, 0.9483], ["Cd", "4a", 0.0206, 0.0009, 0.6529], ["Ge", "4a", 0.0205, 0.527, 0.3455], ["Ge", "4a", 0.2355, 0.5508, 0.6759], ["Ge", "4a", 0.2397, 0.5618, 0.0166], ["Se", "4a", 0.002, 0.9136, 0.2626], ["Se", "4a", 0.0029, 0.4026, 0.4477], ["Se", "4a", 0.0079, 0.1244, 0.7716], ["Se", "4a", 0.0149, 0.1254, 0.5337], ["Se", "4a", 0.2187, 0.3691, 0.6398], ["Se", "4a", 0.2219, 0.1349, 0.1502], ["Se", "4a", 0.2316, 0.3803, 0.0514], ["Se", "4a", 0.2381, 0.3667, 0.8421]]}}, "values": {"volume_Å3_per_atom": 31.07, "density_g_per_cm3": 4.69, "formation_energy_eV_per_atom": -0.622, "band_gap_eV": 1.24, "least_direct_gap_eV": 1.28, "magnetic_order": "none"}, "measured": ["Measured at an unlisted temperature: a = 7.705 Å, b = 12.682 Å and c = 17.821 Å (Morris et al., Chemistry of Materials, 2013; COD 4001810). The relaxed volume is 0.1% smaller. In the measured cell, the relaxed fractional coordinates put every atom within 0.09 Å of its measured place."], "notes_on_the_results": {"notes": ["Relaxed Cs₂CdGe₃Se₈: space group P2_12_12_1, 56 atoms in the primitive cell, 31.07 Å³ per atom, 4.69 g/cm³", "Neighbours: Cs1 has 10 Se at 3.56 to 4.38 Å, 1 Cs at 4.25 Å and 5 Ge at 4.37 to 4.66 Å [1 more Se at 4.64 Å]. Cs2 has 9 Se at 3.61 to 3.96 Å. Cd has 4 Se (1 at 2.65, 1 at 2.66 and 2 at 2.67 Å) [CdSe₄ tetrahedron, angles 97 to 116°]. Ge1, Ge2 and Ge3 have 4 Se at 2.34 to 2.46 Å [GeSe₄ tetrahedron, angles 97 to 118°]. Se1 and Se7 have 2 Ge at 2.41 to 2.46 Å (83 to 100° apart) and 3 Cs at 3.72 to 4.13 Å. Se2 has 2 Ge at 2.42 and 2.46 Å (102° apart) and 3 Cs (1 at 3.68, 1 at 3.79 and 1 at 4.38 Å). Se3 and Se6 have 1 Ge at 2.34 to 2.35 Å, 1 Cd at 2.66 to 2.67 Å (Ge–Se–Cd 96 to 101°) and 2 Cs at 3.56 to 3.79 Å. Se4 has 1 Ge at 2.35 Å, 1 Cd at 2.67 Å (Ge–Se–Cd 96°) and 3 Cs (1 at 3.84, 1 at 3.85 and 1 at 3.90 Å). Se5 has 2 Ge at 2.42 and 2.44 Å (83° apart) and 2 Cs at 3.83 and 4.02 Å. Se8 has 1 Ge at 2.34 Å, 1 Cd at 2.65 Å (Ge–Se–Cd 102°) and 1 Cs at 3.66 Å. The shortest Ge–Ge distance is 3.22 Å and Cd–Ge 3.71 Å.", "Formation energy: −0.622 eV per atom, from bcc Cs (space group Im-3m), hcp Cd (space group P6_3/mmc), Ge (space group Fd-3m) and trigonal Se (space group P3_121).", "Magnetism: no moments survive from a start with parallel spins.", "Band gap (rev-vdW-DF2): 1.24 eV, indirect, from a point near k = (0, 0.33, 0) to Γ. At their nearest, the two edges' k-points lie 0.17 Å⁻¹ apart. The least direct gap is 1.28 eV, at Γ. Here k is in the reciprocal axes of the conventional cell."]}, "run_times": {"this_calculation": ["The learned potential PET-MAD, first guess at the structure, which DFT may not use (56 atoms): 22 s on 4 vCPUs (AMD EPYC).", "VASP, rev-vdW-DF2 single point, 2 runs (56 atoms): 9.3 min (4 k-points, spin-polarised, light settings) and 16 min (12 k-points) on 32 vCPUs (AMD EPYC).", "The learned potential PET-OMat, finite-difference Hessian to precondition DFT's relaxation (56 atoms): 19 s on 4 vCPUs (AMD EPYC).", "VASP, rev-vdW-DF2 relaxation (56 atoms, 4 k-points, 6 steps): 36 min on 32 vCPUs (AMD EPYC).", "VASP, rev-vdW-DF2 single point with band energies (56 atoms, 8 k-points, bands at 39 k-points): 54 min on 32 vCPUs (AMD EPYC).", "Together these used 61 vCPU-hours."]}}